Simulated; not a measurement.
{"formula": "Rb2K2RuO4", "space_group": "C2/m", "property": "a calculation that gave no result", "of": {"calculation": "magnetocrystalline anisotropy", "settings": {"functional": "r2SCAN", "self-consistent": false}}, "method": {"name": "magnetocrystalline anisotropy, for the crystal as relaxed in r²SCAN", "program": "dft"}, "notes": ["The remaining notes are on the crystal's structure and ground state.", "r²SCAN can choose the wrong magnetic order, or give one to a crystal that really has none."], "caution": "The crystal's structure or ground state is in some doubt; see the notes after the results.", "structure": {"cell": {"a": 9.158, "b": 6.342, "c": 6.399, "beta": 103.88}, "sites": [["Rb", "4i", 0.1897, 0, 0.5837], ["K", "4i", 0.3721, 0, 0.121], ["Ru", "2a", 0, 0, 0], ["O", "8j", 0.0977, 0.2107, 0.1933]], "relaxed_in": "r²SCAN", "starting_structure": "a calculated one, made by putting other elements into a structure from the Materials Project or the Crystallography Open Database and relaxing it with the learned potential PET-OMat"}, "ground_state": {"method": "r²SCAN", "program": "dft", "energy_above_hull_meV_per_atom": 11, "magnetic_order": "antiferromagnetic", "kind_of_order_is_decided_in_this_method": false}, "notes_on_the_results": {"notes": ["The anisotropy is not settled, since second variation couldn't be solved, and self-consistent runs alone aren't made for an order of so low a symmetry. The finest k-mesh has 45 points, with a smearing of 0.05 eV.", "The remaining notes are on the crystal's structure and ground state.", "The magnetic order is undecided, since the lowest states are too close to rank with confidence.", "The gap depends on the order: in r²SCAN and on the same k-points, another state, with a net moment of 2.0 μB per formula unit, has a gap that is 0.13 eV narrower.", "Without a U, the gap in r²SCAN of a compound with moments on an open d shell can be several times too narrow.", "The ground state leaves out spin–orbit coupling, which is strong on Ru, and can change or remove the moments, and with them the order and any gap."]}, "run_times": {"this_calculation": ["r²SCAN single point with force-theorem magnetic anisotropy, stopped by an error (18 atoms, 45 k-points, spin-polarised): 79 s on 16 vCPUs (Intel Xeon).", "r²SCAN single point (18 atoms, 45 k-points, spin-polarised): 33 s on 16 vCPUs (Intel Xeon).", "pymatgen, Ewald sums of magnetic dipoles: 1 s on 4 vCPUs (AMD EPYC).", "Together these used 30 vCPU-minutes."]}}